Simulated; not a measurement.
{"formula": "Y2In3Ga2", "space_group": "Cmmm", "property": "plasma frequency and Fermi velocity", "method": {"name": "r²SCAN", "program": "The DFT code and BoltzTraP2 26.3.1", "known_error": "In our tests on 28 metals, its plasma frequencies missed the measured ones by 13% in the median and were mostly too high, most of all in the magnets Fe and FeSn, at 1.7 and 2.6 times the measured."}, "notes": ["BoltzTraP2 interpolated the bands from 1488 irreducible k-points. The sums over the Fermi surface are at 300 K, without spin–orbit coupling. The plasma frequency is Drude's, unscreened. All electrons are taken to have one mean free path λ, which isn't calculated. Correlations that make electrons heavier are left out."], "values": {"plasma_frequency_eV": 4.6, "rms_fermi_velocity_1e5_m_per_s": 6.14, "resistivity_times_mean_free_path_1e-16_ohm_m2": 16.4, "lowest_plasma_frequency_eV": 3.44, "highest_plasma_frequency_eV": 5.72, "resistivity_times_mean_free_path_along_best_axis_1e-16_ohm_m2": 11.7, "resistivity_times_mean_free_path_along_worst_axis_1e-16_ohm_m2": 26.5}, "structure": {"cell": {"a": 4.032, "b": 19.451, "c": 4.25}, "sites": [["Y", "4i", 0, 0.1688, 0], ["In", "2a", 0, 0, 0], ["In", "4j", 0, 0.4245, 0.5], ["Ga", "4j", 0, 0.286, 0.5]], "relaxed_in": "r²SCAN", "starting_structure": "a calculated one from the Alexandria database"}, "ground_state": {"method": "r²SCAN", "program": "dft", "energy_above_hull_meV_per_atom": 92, "magnetic_order": "none"}, "notes_on_the_results": {"notes": ["The plasma frequency is 5.72 eV along a, 4.34 along c and 3.44 along b, with a root mean square of 4.60. On their own k-mesh, these sums have 0.51 states per eV and atom at the Fermi level.", "The resistivity times λ is 11.7 × 10⁻¹⁶ Ω m² along a, 16.9 along c and 26.5 along b, with a harmonic mean of 16.4."]}, "run_times": {"this_property": ["r²SCAN single point with band energies (7 atoms, 320 k-points, bands at 85 k-points): 17 s on 4 vCPUs (AMD EPYC).", "r²SCAN single point with band energies, 6 runs (7 atoms, 320 k-points): from 8 s (bands at 238 k-points) to 29 s (bands at 1,488 k-points) on 16 vCPUs (AMD EPYC), summing to 74 s.", "BoltzTraP2, band interpolation and Boltzmann transport, 4 runs (7 atoms, 6 bands): from 8 s (85 irreducible k-points) to 16 s (1,488 irreducible k-points) on 4 vCPUs (AMD EPYC), summing to 43 s.", "Together these used 24 vCPU-minutes."]}}